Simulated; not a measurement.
{"formula": "YGaO3", "space_group": "Pnma", "property": "spin–orbit splittings at the band edges", "method": {"name": "r²SCAN with spin–orbit coupling", "program": "dft", "known_error": "In our tests on 11 semiconductors with no atom heavier than tellurium, r²SCAN's split-off energies were typically 5% under the measured ones (in Carrier and Wei, arXiv:cond-mat/0403409), while its gaps are usually too narrow, and its spin splittings have had only one test against measurement (Sakano et al., arXiv:1205.3005)."}, "notes": ["The bands, and so the gap, were made self-consistent with spin–orbit coupling, with no atom moved.", "The crystal has an inversion, which with time reversal keeps every level twofold, so no band's spins are split.", "The remaining notes are on the crystal's structure and ground state.", "The gap in r²SCAN is typically 20 to 30% too narrow, by our tests."], "values": {"r²SCAN_gap_without_the_coupling_eV": 4.81, "r²SCAN_gap_with_the_coupling_eV": 4.8, "valence_top_at": "Γ", "conduction_bottom_at": "Γ", "valence_spin_splitting_meV": 0, "valence_spin_splitting_coefficient_α_eV_Å": 0, "conduction_spin_splitting_meV": 0, "conduction_spin_splitting_coefficient_α_eV_Å": 0}, "structure": {"cell": {"a": 5.535, "b": 7.547, "c": 5.256}, "sites": [["Y", "4c", 0.0671, 0.25, 0.4821], ["Ga", "4a", 0, 0, 0], ["O", "4c", 0.4651, 0.25, 0.6057], ["O", "8d", 0.197, 0.5543, 0.6952]], "relaxed_in": "r²SCAN", "starting_structure": "a calculated one from the Materials Cloud three-dimensional crystals database, as copied in the data set Massive Atomic Diversity"}, "ground_state": {"method": "r²SCAN", "program": "dft", "energy_above_hull_meV_per_atom": 31, "magnetic_order": "none"}, "notes_on_the_results": {"notes": ["Without the coupling, neither edge is a threefold level that lies clear of the other bands, so no split-off energy is given."]}, "run_times": {"this_property": ["r²SCAN+SOC single point with band energies (20 atoms, 54 k-points, with a search for the band edges): 3.4 min on 16 vCPUs (Intel Xeon)."]}}